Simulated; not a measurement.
{"formula": "Rb2LaNpTe4", "space_group": "P2/m", "property": "band gap", "method": {"name": "HSE06, without phonons or spin–orbit coupling", "program": "dft", "known_error": "We have no test on such magnets, and in our tests on four magnetic dioxides of actinides HSE06 missed the measured gap by 0.3 eV on average."}, "notes": ["Whether the gap is direct is judged in the zone of the magnetic cell, which is twice as large as the crystal's primitive cell and folds its bands.", "Spin–orbit coupling, which is left out, splits a partly filled f shell, and may change this gap markedly.", "The remaining notes are on the crystal's structure and ground state.", "A partly filled 5f shell has several states in r²SCAN, and a calculation can end in one that is up to 0.1 eV per atom above the lowest, with another gap and another ranking of the magnetic orders.", "The ground state's moments on neptunium are the spins alone, without the orbital moments that spin–orbit coupling brings. The real moments on neptunium, and their order, may be quite different, or they may vanish.", "r²SCAN+rVV10 can choose the wrong magnetic order, or give one to a crystal that really has none."], "values": {"band_gap_eV": 1.97, "gap_type": "direct", "least_direct_gap_eV": 1.97, "band_gap_with_spin_orbit_eV": null}, "structure": {"cell": {"a": 8.088, "b": 4.657, "c": 8.837, "beta": 107.62}, "sites": [["Rb", "1a", 0, 0, 0], ["Rb", "1e", 0.5, 0.5, 0], ["La", "1f", 0, 0.5, 0.5], ["Np", "1g", 0.5, 0, 0.5], ["Te", "2m", 0.2409, 0, 0.7091], ["Te", "2n", 0.268, 0.5, 0.2925]], "relaxed_in": "r²SCAN+rVV10", "starting_structure": "a calculated one from the Alexandria database"}, "ground_state": {"method": "r²SCAN+rVV10", "program": "dft", "energy_above_hull_meV_per_atom": 2, "band_gap_eV": 1.38, "band_gap_with_spin_orbit_eV": 1.11, "magnetic_order": "antiferromagnetic"}, "notes_on_the_results": {"notes": ["HSE06 with spin–orbit coupling isn't set up here for magnets. The change that the coupling makes in r²SCAN+rVV10 would leave a gap of 1.70 eV, but what it does to this partly filled shell there needn't hold in HSE06."]}, "run_times": {"this_property": ["HSE06 single point with band energies (16 atoms, 12 k-points, bands at 7 k-points, spin-polarised): 29 min on 16 vCPUs (Intel Xeon).", "HSE06 single point with band energies (16 atoms, 12 k-points, bands at 7 k-points, spin-polarised): 12 min on 32 vCPUs (Intel Xeon).", "PBEsol+U single point, 2 runs (16 atoms, 6 k-points, spin-polarised): 18 to 85 s each on 4 vCPUs (Intel Xeon).", "PBEsol+U single point (16 atoms, 6 k-points, spin-polarised): 96 s on 16 vCPUs (Intel Xeon).", "PBEsol+U search for the lowest filling of the orbitals (16 atoms, 6 k-points, spin-polarised, light settings): 3.9 min on 4 vCPUs (Intel Xeon).", "Together these used 15 vCPU-hours."]}}